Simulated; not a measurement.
{"formula": "HfMn6GaGe5", "space_group": "P6mm", "property": "magnetic ground state among collinear orders", "method": {"name": "r²SCAN", "program": "dft", "known_error": "On metals of V to Ni other than oxides and halides in our tests, it told rightly whether a magnet has a net moment or is an antiferromagnet in 82 of 96, made strong magnets' net moments 14% too large on average, and gave moments to 13 of 22 that have no magnetic order. Its competing phases and elements may have used any of our builds. Put on one zero, their energies agreed within 0.13 meV per atom in nine of ten, but about one magnetic run in fifty ended in another state."}, "notes": ["The moments are spins alone, and a site's is that within a sphere whose radius is about 0.4 of its atom's shortest bond.", "A label such as Mn1 counts that element's sites, in the structure's order.", "The values with spin–orbit coupling rest on a further run, with no atom moved and the spins started along c. All the others leave it out.", "Plain r²SCAN's moments in the antiferromagnetic metals that we tested were about right where the measured ones are large, but 1 to 2 μB too high where those are about 2 μB or less. Plain r²SCAN also gives moments, small or large, to many metals that have no magnetic order."], "caution": "Some of these results are doubtful; see the notes after them.", "structure": {"cell": {"a": 5.118, "c": 8.096}, "sites": [["Hf", "1a", 0, 0, 0], ["Mn", "3c", 0.5, 0, 0.2409], ["Mn", "3c", 0.5, 0, 0.7448], ["Ga", "1a", 0, 0, 0.3407], ["Ge", "1a", 0, 0, 0.6602], ["Ge", "2b", "1/3", "2/3", 0.4907], ["Ge", "2b", "1/3", "2/3", 0.9936]], "relaxed_in": "r²SCAN", "starting_structure": "a calculated one, made by putting other elements into a structure from the Materials Project or the Crystallography Open Database and relaxing it with the learned potential PET-OMat"}, "values": {"magnetic_order": "antiferromagnetic", "kind_of_order_is_decided_in_this_method": true, "net_moment_μB_per_formula_unit": 0.0, "site_moments_μB": {"Mn1": [2.46, -2.46], "Mn2": [2.44, -2.44], "Ga": [0.09, -0.09], "Ge1": [0.13, -0.13], "Ge2": [0.14, -0.14]}, "with_spin_orbit": {"sizes_of_spin_moments_μB": {"Mn": 2.45}}, "without_it_on_the_same_k_points": {"sizes_of_spin_moments_μB": {"Mn": 2.45}}, "list_of_orders": [{"order": "the ground state's order (spins opposed in none of the Mn1–Mn1 pairs at 2.55 Å, all of the Mn1–Mn2 pairs at 4.04 Å and none at 4.09 Å)", "energy_meV_per_magnetic_atom": -15.9}, {"order": "parallel spins", "energy_meV_per_magnetic_atom": 0}, {"order": "spins opposed in none of the Mn1–Mn1 pairs at 2.55 Å, all of the Mn1–Mn2 pairs at 4.04 Å and all at 4.09 Å", "energy_meV_per_magnetic_atom": 35}]}, "ground_state": {"method": "r²SCAN", "program": "dft", "energy_above_hull_meV_per_atom": 30}, "notes_on_the_results": {"notes": ["By their coarse meshes of k-points, the list's energies can be several meV off.", "Spins are parallel out to 2.56 Å, and opposed in all of the Mn1–Mn2 pairs at 4.02 Å and in none at 4.08 Å. The spins form (001) layers 4.1 Å apart, two up and two down.", "This is the lowest state found from 20 collinear starts. The list's distances and energies, per Mn, are from rougher runs with fewer k-points, on the structure relaxed from parallel spins. With the two compared states relaxed and with the full k-points, this state lies 18.3 meV per Mn below parallel spins. The list leaves out further states, from +36 up."]}}